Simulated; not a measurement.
{"formula": "CaCo2AsN", "space_group": "Cmcm", "property": "Bader charges", "method": {"name": "r²SCAN, with Bader's analysis of the density", "program": "our DFT code", "known_error": "In our tests on over 100 crystals, our DFT code's and VASP's mean charges of an element differed by 0.01 e in the median, and by about 0.3 e at most, in perchlorates, where our DFT code's match a calculation with all the electrons."}, "notes": ["A Bader charge is not an oxidation state: in a salt it's usually smaller, and in an alloy it also counts how the atoms share the space.", "Our own script averages the atoms' charges, and gives any maximum of the density on a bond between two like atoms of a non-metal or metalloid to those atoms.", "Electrons between the atoms, as in an electride, count as an atom's unless the density has a maximum there.", "The remaining notes are on the crystal's structure and ground state.", "r²SCAN can give a metal moments that are too large, or that the real one lacks, and can choose the wrong order."], "values": {"mean_charges_e": {"Ca": 1.44, "Co": 0.35, "As": -0.72, "N": -1.42}, "mean_basin_volumes_Å3": {"Ca": 11.8, "Co": 12.0, "As": 19.0, "N": 13.2}}, "structure": {"cell": {"a": 3.655, "b": 10.924, "c": 6.816}, "sites": [["Ca", "4c", 0, 0.4594, 0.25], ["Co", "8f", 0, 0.1593, 0.0507], ["As", "4c", 0, 0.7328, 0.25], ["N", "4a", 0, 0, 0]], "relaxed_in": "r²SCAN", "starting_structure": "a calculated one, made by putting other elements into a structure from the Materials Project or the Crystallography Open Database and relaxing it with the learned potential PET-OMat"}, "ground_state": {"method": "r²SCAN", "program": "our DFT code", "energy_above_hull_meV_per_atom": 0, "magnetic_order": "antiferromagnetic"}, "run_times": {"this_property": ["Our DFT code, r²SCAN single point with Bader charges (20 atoms, 336 k-points, spin-polarised): 1.8 min on 16 vCPUs (AMD EPYC)."]}}